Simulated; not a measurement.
{"formula": "Zn3PBr2Cl", "space_group": "Pm", "property": "effective masses", "method": {"name": "r²SCAN+rVV10 without spin–orbit coupling or phonons, as the bare bands' conductivity masses, averaged over each edge's carriers at 300 K", "program": "The DFT code and BoltzTraP2 26.3.1", "known_error": "In our tests against HSE06 with spin–orbit coupling, r²SCAN's mean masses were 8% off for the electrons of 12 semiconductors and 13% off for the holes of nine, which were mostly too light."}, "notes": ["A carrier's mass is the harmonic mean over directions.", "The distance to the next band is the least at one k-point, among the states within 0.1 eV of the edge.", "The remaining notes are on the crystal's structure and ground state.", "The gap in r²SCAN+rVV10 is typically 20 to 30% too narrow, by our tests."], "structure": {"cell": {"a": 6.469, "b": 3.983, "c": 6.819, "beta": 91.1}, "sites": [["Zn", "1a", 0, 0, 0], ["Zn", "1a", 0.4886, 0, 0.737], ["Zn", "1b", 0.0393, 0.5, 0.5706], ["P", "1a", 0.1397, 0, 0.6987], ["Br", "1b", 0.1242, 0.5, 0.2018], ["Br", "1b", 0.639, 0.5, 0.5498], ["Cl", "1a", 0.6482, 0, 0.04]], "relaxed_in": "r²SCAN+rVV10", "starting_structure": "a calculated one, made by putting other elements into a structure from the Materials Project or the Crystallography Open Database and relaxing it with the learned potential PET-OMat"}, "values": {"electron_mass_mₑ": 0.28, "electron_masses_by_direction_mₑ": {"at 18° from [10−1]": 0.29, "across that direction": 0.27}, "electron_density_of_states_mass_mₑ": 0.27, "effective_density_of_conduction_states_at_300_K_per_cm3": 3.5e+18, "conduction_bottom_at": "Γ", "distance_to_the_next_conduction_band_eV": 0.65, "hole_mass_mₑ": 0.48, "hole_masses_by_direction_mₑ": {"along b": 0.18, "at 18° from [10−1]": 2.5, "at 21° from [101]": 2.7}, "hole_density_of_states_mass_mₑ": 0.97, "effective_density_of_valence_states_at_300_K_per_cm3": 2.4e+19, "valence_top_at": "Γ", "distance_to_the_next_valence_band_eV": 0.39}, "ground_state": {"method": "r²SCAN+rVV10", "program": "dft", "energy_above_hull_meV_per_atom": 0, "magnetic_order": "none"}, "run_times": {"this_property": ["r²SCAN+rVV10 single point with band energies (7 atoms, 48 k-points, bands at 91 k-points): 14 s on 4 vCPUs (Intel Xeon).", "r²SCAN+rVV10 single point with band energies, 4 runs (7 atoms, 48 k-points): from 6 s (bands at 254 k-points) to 11 s (bands at 170 k-points) on 16 vCPUs, summing to 35 s.", "BoltzTraP2, band interpolation and Boltzmann transport (7 atoms, 3 bands, 487 irreducible k-points): 7 s on 4 vCPUs (AMD EPYC).", "Together these used 11 vCPU-minutes."]}}